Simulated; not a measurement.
{"formula": "SrFe12B6", "space_group": "R-3m", "property": "electric field gradients and quadrupole couplings", "method": {"name": "r²SCAN", "program": "dft", "known_error": "In our tests on 74 crystals, none a known magnet or with a U, 83 quadrupole couplings lay typically 10% from the measured ones, but small ones can be far off, and in four salts with nearly degenerate d orbitals Fe's Mössbauer splittings were mostly 1.6 to 3 times too large."}, "notes": ["The gradients are for atoms at rest. Vzz is the tensor's principal value of largest size. A coupling is the size of eQVzz/h, for the isotope's tabulated quadrupole moment Q (Stone, IAEA, INDC(NDS)-0833, 2021). A site's number counts its element's sites in the structure's order.", "The gradients are those of the magnetic state, whose order, uneven filling of the orbitals or slight distortion can give a site a gradient or an asymmetry that the structure's symmetry forbids. Where it makes a site's atoms differ, the largest is given. An NQR line leaves out the hyperfine field of that order, which would split it.", "The remaining notes are on the crystal's structure and ground state.", "r²SCAN puts the magnetic metals Cr, Fe and Co too low in energy beside many of their compounds, so one that has been made can seem unstable, most of all where that element is among its competing phases.", "r²SCAN can give a metal moments that are too large, or that the real one lacks, and can choose the wrong order."], "caution": "Some of these results are doubtful; see the notes after them.", "values": {"sites": {"Sr": {"Vzz_1e21_V_per_m2": -1.88, "asymmetry": 0.0, "isotope": "87Sr", "quadrupole_coupling_size_MHz": 13.9, "highest_NQR_line_MHz": 2.31}, "Fe1": {"Vzz_1e21_V_per_m2": 5.38, "asymmetry": 0.36}, "Fe2": {"Vzz_1e21_V_per_m2": 2.87, "asymmetry": 0.26}, "B": {"Vzz_1e21_V_per_m2": 0.87, "asymmetry": 0.46, "Vzz_axis": "at 84° to its shortest bond (to Fe)", "isotope": "11B", "quadrupole_coupling_size_MHz": 0.85, "highest_NQR_line_MHz": 0.439}}}, "structure": {"cell": {"a": 9.724, "c": 7.501}, "sites": [["Sr", "3a", 0, 0, 0], ["Fe", "18g", 0.3707, 0, 0.5], ["Fe", "18h", 0.0896, 0.9104, 0.3668], ["B", "18h", 0.1501, 0.8499, 0.619]], "relaxed_in": "r²SCAN", "starting_structure": "a guess, made by putting other elements into another crystal's structure, and relaxing or resizing it with learned potentials"}, "ground_state": {"method": "r²SCAN", "program": "dft", "energy_above_hull_meV_per_atom": 119, "magnetic_order": "ferromagnetic"}, "notes_on_the_results": {"notes": ["By Löwdin's projections, B's p orbital along the axis of Vzz holds 0.92 electrons, and the two across it 0.99 each on average. These counts move charge from anions to cations, so they compare only between sites with like neighbours, and to about 0.03 electron. In our tests an imbalance of under 0.2 electron followed the gradient poorly.", "At Sr, Fe1 and Fe2, a coarser mesh of k-points may change the gradient by up to a quarter, or by 0.04 × 10²¹ V/m² where it is small."]}, "run_times": {"this_property": ["r²SCAN single point with electric field gradients, 2 runs (19 atoms, spin-polarised): 60 s (448 k-points) and 2.4 min (11×11×11 k-mesh) on 16 vCPUs (Intel Xeon).", "r²SCAN single point (19 atoms, 448 k-points, spin-polarised): 86 s on 16 vCPUs (Intel Xeon).", "Together these used 78 vCPU-minutes."]}}